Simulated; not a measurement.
{"formula": "CaZnGe2N4", "space_group": "I-4", "property": "relaxed structure and formation energy", "method": {"name": "r²SCAN", "program": "dft", "known_error": "On compounds other than oxides and halides in our tests, it missed measured formation enthalpies by 0.06 eV per atom and volumes by 1.6% on average. Its competing phases and elements may have used one too. Put on one zero, their energies agreed within 0.13 meV per atom in nine of ten, but about one magnetic run in fifty ended in another state."}, "notes": ["A learned potential took the relaxation's first steps, and DFT finished it. No distortion of lower symmetry was looked for, except any that an order of spins or orbitals brings, so the crystal may be unstable against one.", "The hull is built from a list of measured and predicted phases of these elements, in the same method. Most of those were relaxed by a learned potential and then loosely by DFT, which in a few left the potential's cell as it was.", "A label such as Ge1 counts that element's sites, in the structure's order.", "The formation energy is relative to fcc Ca, hcp Zn, diamond Ge and N₂ molecules.", "Our list of phases has no other structure of this formula, so none was compared.", "The gap in r²SCAN is typically 20 to 30% too narrow, by our tests."], "values": {"formation_energy_eV_per_atom": -0.488, "energy_above_hull_meV_per_atom": 83, "cohesive_energy_eV_per_atom": 4.3, "band_gap_eV": 2.15, "gap_is_direct": false, "least_direct_gap_eV": 2.24, "density_g_per_cm3": 5.12, "volume_Å3_per_atom": 12.42, "magnetic_order": "none", "dimensions_of_bonding": 3, "is_polar": false, "nearest_neighbours_Å": {"Ge–N": 1.85, "Zn–N": 2.12, "Ca–N": 2.31}, "neighbours": {"Ca": "4 N at 2.31 Å [CaN₄ tetrahedron, angles 103 to 123°]", "Zn": "4 N at 2.12 Å [ZnN₄, with angles of 101 and 129°]", "Ge1": "4 N at 1.85 Å [GeN₄ tetrahedron]", "Ge2": "4 N at 1.88 Å [GeN₄ tetrahedron, angles 104 to 122°]", "N": "2 Ge at 1.85 and 1.88 Å (118° apart), 1 Zn at 2.12 Å and 1 Ca at 2.31 Å"}, "shortest_distances_of_other_pairs_Å": {"Ca–Zn": 3.2, "Ca–Ge": 3.2, "Zn–Ge": 3.2, "Ge–Ge": 3.2}, "lowest_mixture_of_other_formulas": [{"formula": "ZnGeN2", "space_group": "Pna2_1", "share_of_atoms": 0.5, "formation_energy_eV_per_atom": -0.336, "structure_is_from": "the Materials Project"}, {"formula": "CaGeN2", "space_group": "Pca2_1", "share_of_atoms": 0.5, "formation_energy_eV_per_atom": -0.807, "structure_is_from": "our own calculations"}], "energy_above_that_mixture_meV_per_atom": 83}, "structure": {"cell": {"a": 4.967, "c": 8.058}, "sites": [["Ca", "2a", 0, 0, 0], ["Zn", "2c", 0, 0.5, 0.25], ["Ge", "2b", 0, 0, 0.5], ["Ge", "2d", 0, 0.5, 0.75], ["N", "8g", 0.192, 0.2313, 0.6361]], "relaxed_in": "r²SCAN", "before_relaxation": {"source": "a calculated one from the Open Quantum Materials Database", "space_group": "I-4", "cell": {"a": 4.95, "c": 8.249}, "sites": [["Ca", "2a", 0, 0, 0], ["Zn", "2c", 0, 0.5, 0.25], ["Ge", "2b", 0, 0, 0.5], ["Ge", "2d", 0, 0.5, 0.75], ["N", "8g", 0.1942, 0.2324, 0.6347]]}}, "notes_on_the_results": {"notes": ["Through its 4 N, Ca shares corners with 4 Zn and 8 Ge. Through its 4 N, Zn shares corners with 4 Ca and 8 Ge. Through its 4 N, each Ge shares corners with 4 Ca, 4 Zn and 4 Ge (Ge–N–Ge 118°).", "No moments survive from a start with parallel spins.", "The band gap is indirect, from the zone-boundary point k = (0.5, 0.5, 0) to Γ. The least direct gap lies at Γ. Here k is in the reciprocal axes of the conventional cell."]}, "run_times": {"relaxation_and_ground_state": ["The learned potential PET-MAD, first guess at the structure, which DFT may not use (8 atoms): 14 s on 4 vCPUs (AMD EPYC).", "r²SCAN single point, 2 runs (8 atoms): 10 s (5×5×5 k-mesh, spin-polarised) and 13 s (432 k-points) on 4 vCPUs.", "r²SCAN relaxation (8 atoms, 5×5×5 k-mesh, 5 steps): 9 s on 4 vCPUs (Intel Xeon).", "r²SCAN single point with band energies, 2 runs (8 atoms, 5×5×5 k-mesh): 10 s (bands at 8 k-points) and 14 s (bands at 87 k-points) on 4 vCPUs (AMD EPYC).", "Together these used 4.7 vCPU-minutes."]}}